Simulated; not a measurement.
{"formula": "IrPd4Pt4", "space_group": "I4/mmm", "property": "Bader charges", "method": {"name": "r²SCAN, with Bader's analysis of the density", "program": "our DFT code", "known_error": "In our tests on over 100 crystals, our DFT code's and VASP's mean charges of an element differed by 0.01 e in the median, and by about 0.3 e at most, in perchlorates, where our DFT code's match a calculation with all the electrons."}, "notes": ["A Bader charge is not an oxidation state: in a salt it's usually smaller, and in an alloy it also counts how the atoms share the space.", "Our own script averages the atoms' charges, and gives any maximum of the density on a bond between two like atoms of a non-metal or metalloid to those atoms.", "Electrons between the atoms, as in an electride, count as an atom's unless the density has a maximum there.", "The values leave out spin–orbit coupling.", "The remaining notes are on the crystal's structure and ground state.", "The magnetic orders were compared without spin–orbit coupling, which is strong on Ir, and can change which is lowest.", "r²SCAN can give a metal moments that are too large, or that the real one lacks, and can choose the wrong order."], "structure": {"cell": {"a": 8.329, "c": 3.9}, "sites": [["Ir", "2a", 0, 0, 0], ["Pd", "8i", 0.3318, 0, 0], ["Pt", "8h", 0.3351, 0.3351, 0]], "relaxed_in": "r²SCAN", "starting_structure": "a calculated one from the Alexandria database"}, "values": {"mean_charges_e": {"Ir": 0.13, "Pd": 0.1, "Pt": -0.13}, "mean_basin_volumes_Å3": {"Ir": 15.2, "Pd": 14.1, "Pt": 15.9}}, "ground_state": {"method": "r²SCAN", "program": "our DFT code", "energy_above_hull_meV_per_atom": 66, "magnetic_order": "ferromagnetic"}, "notes_on_the_results": {"notes": ["The remaining notes are on the crystal's structure and ground state.", "Spin–orbit coupling takes the ground state's largest spin moment from 0.71 to 0.32 μB."]}, "run_times": {"this_property": ["Our DFT code, r²SCAN single point with Bader charges (9 atoms, 648 k-points, spin-polarised): 3.2 min on 4 vCPUs (Intel Xeon)."]}}